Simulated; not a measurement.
{"film": "amorphous In–Ga–Zn oxide (In:Ga:Zn = 1:2:1)", "defect": "one added H", "method": "Plane-wave PAW DFT in VASP 6.6.1, with the potentials In_d, Ga_d_GW, Zn, O and H, at 450 eV, in a periodic amorphous cell of about 72 metal atoms, made self-consistent at the one k-point (¼, ¼, ¼). Each run begins with a rough one in PBEsol, which in a charged cell gives a BRMIX warning, as it starts from neutral atoms. Every run is a single point at a structure that r²SCAN relaxed in our DFT code, in a cell that a learned potential had quenched. A defect's structure is a minimum from a search about one site. It needn't be the lowest there, nor its charge the stable one. The cell has one defect for about 100 O, and a uniform background cancels any charge. Its O are matched to the perfect film's by the least movement, which also names any vacant site, and a distance from the defect is from the nearest of that site and its H. r²SCAN and LAK are meta-GGAs, and HSE06 is a screened hybrid. A quadrupole coupling, as NMR sees it, is C_Q = eQV_zz/h, where V_zz is the largest principal value in size of the electric field gradient at the nucleus, with the atoms at rest and no spin. η is that tensor's asymmetry, from 0 to 1, and near 1 the sign of C_Q means little. Q is 2.85783 for ²H, −25.58 for ¹⁷O, 772 for ¹¹⁵In, 107 for ⁷¹Ga and 122 for ⁶⁷Zn, in mb (Pyykkö, Mol. Phys. 116, 1328, 2018), the last good to 8%. The cores are frozen, so their polarisation is left out. The atoms described are any H, any hydroxyl's O, the nearest metal to any H on metal and, where electrons are trapped, the nearby metal or pair of metals whose spheres gain most s electrons in r²SCAN. Beside an H, those must also match the metals that hold the electrons in our DFT code. If that leaves no O or no metal, the most changed one is added, which is that within 4 Å whose 1s level the defect moves most, up or down. In, Ga and Zn count as bonded to O within 2.65, 2.35 and 2.5 Å, and to H within 2.45, 2.2 and 2.25, and H to O within 1.3.", "film's_making": "The film is modelled by 8 cubic, periodic and stoichiometric cells of 171 atoms, with no surface and no hydrogen of their own. A learned potential cooled each from a melt, at 10 K/ps from 1,900 to 700 K, at no pressure. r²SCAN relaxed the cells to zero pressure, though a cube keeps a shear stress of about 1 GPa, and aged them: it put a vacancy (neutral, and +2) or a proton at each O, or a hydride beside each metal atom, relaxed, undid that and relaxed again, and kept any form that was over 0.04 eV lower with no O–O or metal–metal bond. A wider search can still find lower ones. A sputtered or ALD film isn't made so, and its structure may differ.", "known_errors": "Against PySCF's r²SCAN with all electrons in 11 small molecules, the gradients at In, Ga and Zn were on average 10 to 12% too small with the usual potentials, and 2 to 4% with semicore ones, which free the next s and p shells. With either they were about 4% too small at O, and 3% too large at H. In four cells of amorphous InGaZnO₄, semicore potentials raised In's by 10%, Ga's by 9% and Zn's by 4%. No value here is corrected for that. In five defects' cells with the usual potentials, a cutoff of 600 eV or four k-points moved an element's in r²SCAN by under 1% on average. No larger cell was tried, and no second code has repeated a film.", "lab_check": "Against seven measured couplings of Zn, Ga and O in crystalline oxides and hydroxides, r²SCAN's median miss was 20%, which misses our bar of 15%, LAK's 20% and HSE06's 18%. r²SCAN's were 20 to 26% too small at three Ga, 43% at the one Zn, and up to 17% too large at three O. With semicore potentials, which we tried afterwards, its median miss was 18%. We found none at In or H, or in a film.", "series": "Quadrupole couplings: added H atoms in amorphous In–Ga–Zn oxide (In:Ga:Zn = 1:2:1)", "cell": {"name": "cell 8, site 113", "atoms_with_no_defect": "In18 Ga36 Zn18 O99", "side_Å": 12.93, "film's_density_g/cm³": 5.66}, "charge": "−1", "hydrogen_is": "a hydroxyl", "atoms_within_4_Å_of_the_defect_or_described_below,_by_their_numbers_in_this_cell,_xyz_in_Å": "H 171: 0.00 0.00 0.00; O 101: -0.82 0.45 0.27; O 139: 1.55 0.11 -0.67; Zn 68: -1.66 -0.50 1.78; Zn 57: -1.89 0.83 -1.46; Ga 44: 1.07 1.69 -1.62; Ga 43: 2.39 -0.25 0.97; O 81: 1.18 -0.51 2.32; Ga 45: -0.28 2.68 0.95; Ga 38: 1.95 -1.63 -1.42; O 80: 0.61 -2.93 -0.49; O 113: -0.69 2.14 -2.12; O 123: -2.15 -1.09 -1.93; O 144: 1.30 2.87 -0.23; O 82: 0.74 -1.67 -2.86; O 168: -1.75 -2.45 1.62; O 158: -2.10 2.68 0.48; O 166: 2.96 -1.87 0.25; In 7: -0.87 -2.77 -2.04; In 9: 0.58 1.48 3.20; Zn 71: -3.42 -1.02 -0.43; O 84: -3.47 0.00 1.16; Ga 31: -0.71 -3.64 0.67; O 152: -1.63 0.29 3.53; O 108: 1.59 1.36 -3.33", "about_this_form": ["A wider search in r²SCAN has since found a lower form at this site and charge.", "Its H is bonded as at charge +1, and metals nearby trap the two further electrons. Except in Ga-rich films with no In, such forms nearly always lie over their site's form at +1 in HSE06, even with the Fermi level at the conduction edge.", "The film doesn't go back once this defect is undone, so its changes include a lasting rearrangement."], "nuclei": [{"nucleus": "²H of atom 171", "is": "a hydroxyl's H", "neighbours_(and_how_many_O_each_metal_has)": "nearest O at 0.974 and 1.70 Å; its O has Zn at 1.98 Å (4 O), Zn at 2.07 Å (4 O)", "C_Q_MHz": {"r²SCAN": 0.256, "LAK": 0.255, "HSE06": 0.257}, "η": {"r²SCAN": 0.04, "LAK": 0.04, "HSE06": 0.04}}, {"nucleus": "¹⁷O of atom 101", "is": "a hydroxyl's O", "neighbours_(and_how_many_O_each_metal_has)": "Zn at 1.98 Å (4 O), Zn at 2.07 Å (4 O); H at 0.974 Å", "from_the_defect_Å": 0.97, "in_the_perfect_film": "Ga at 1.84 Å (4 O), Ga at 2.02 Å (5 O), In at 2.06 Å (6 O)", "moved_from_there_Å": 2.65, "in_the_perfect_film_in_r²SCAN": {"C_Q_MHz": 5.05, "η": 0.23}, "C_Q_MHz": {"r²SCAN": -4.1, "LAK": -4.45, "HSE06": -4.19}, "η": {"r²SCAN": 0.58, "LAK": 0.51, "HSE06": 0.59}}, {"nucleus": "¹¹⁵In of atom 9", "is": "a metal with a share of the trapped electrons", "neighbours": "O at 2.14, 2.25, 2.35, 2.54 and 2.54 Å; nearest metal Ga at 2.70 Å", "from_the_defect_Å": 3.58, "in_the_perfect_film": "O at 2.04, 2.06, 2.16, 2.33, 2.33 and 2.37 Å; nearest metal Ga at 3.16 Å", "moved_from_there_Å": 0.45, "s_electrons_gained_in_r²SCAN": 0.17, "in_the_perfect_film_in_r²SCAN": {"C_Q_MHz": -353, "η": 0.7}, "C_Q_MHz": {"r²SCAN": -457, "LAK": -467, "HSE06": -484}, "η": {"r²SCAN": 0.16, "LAK": 0.15, "HSE06": 0.15}}], "other_atoms_within_4_Å": {"columns": "the atom (and its neighbours), its distance from the defect in Å, C_Q in MHz in the perfect film in r²SCAN, the same here in r²SCAN, LAK and HSE06, and η here in r²SCAN", "rows": ["O 139 (Ga3) 1.70 4.45 4.68 4.47 4.85 0.66", "Zn 68 (4 O) 2.49 32.5 10.5 10.8 10.8 0.94", "Zn 57 (4 O) 2.53 23.8 19.8 20.2 -20.3 0.98", "Ga 44 (4 O) 2.58 -19.6 29.3 29.2 30.2 0.89", "Ga 43 (4 O, was 5 O) 2.59 5.5 14.7 14.7 15.3 0.23", "O 81 (InGa2, was InGa2Zn) 2.65 -3.51 -5.07 -4.84 -5.25 0.71", "Ga 45 (3 O, was 4 O) 2.86 -18.3 -16.2 -17.1 -16.9 0.90", "Ga 38 (5 O) 2.91 -19.0 20.2 20.4 21.0 0.54", "O 80 (InGa2) 3.03 -4.15 -4.68 -4.51 -4.78 0.62", "O 113 (Ga2Zn) 3.09 5.99 6.13 5.75 6.30 0.60", "O 123 (In2Zn2) 3.09 4.11 3.55 3.36 3.70 0.56", "O 144 (InGa2) 3.16 6.01 6.35 5.93 6.60 0.19", "O 82 (InGa2) 3.39 5.22 4.85 4.46 5.09 0.88", "O 168 (GaZn2) 3.42 4.72 4.70 4.39 4.85 0.88", "O 158 (Ga2Zn) 3.44 -5.42 -4.51 -4.29 -4.71 0.90", "O 166 (Ga3) 3.51 5.87 4.95 4.63 5.09 0.26", "In 7 (6 O) 3.55 142 -126 -125 -132 0.83", "Zn 71 (3 O) 3.60 54.1 51.5 52.2 52.1 0.35", "O 84 (InGaZn2, was GaZn2) 3.66 4.75 -2.90 -2.82 2.96 0.99", "Ga 31 (4 O) 3.76 13.1 13.9 14.1 14.7 0.86", "O 152 (In2GaZn) 3.90 -2.05 3.25 3.09 3.37 0.66", "O 108 (Ga2Zn) 3.93 5.55 5.72 5.33 5.89 0.53"]}, "run_times": ["r²SCAN ground state, with core levels and field gradients, in VASP, 2 runs (171 to 172 atoms): 720 to 1,050 s each on 16 vCPUs (AMD EPYC, Intel Xeon).", "LAK ground state, with core levels and field gradients, in VASP (172 atoms): 1,100 s on 16 vCPUs (AMD EPYC).", "HSE06 ground state, with core levels and field gradients, in VASP (172 atoms): 3,597 s on 16 vCPUs (Intel Xeon)."]}